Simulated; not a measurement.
{"formula": "CmHBr2", "space_group": "P6_3/mmc", "property": "Bader charges", "method": {"name": "r²SCAN+rVV10, with Bader's analysis of the density", "program": "our DFT code", "known_error": "In our tests on over 100 crystals, our DFT code's and VASP's mean charges of an element differed by 0.01 e in the median, and by about 0.3 e at most, in perchlorates, where our DFT code's match a calculation with all the electrons."}, "notes": ["A Bader charge is not an oxidation state: in a salt it's usually smaller, and in an alloy it also counts how the atoms share the space.", "Our own script averages the atoms' charges, and gives any maximum of the density on a bond between two like atoms of a non-metal or metalloid to those atoms.", "The values leave out spin–orbit coupling.", "The remaining notes are on the crystal's structure and ground state.", "Nearly all the compounds of Cm from which the hull is built are copies of like elements' compounds, so a missing competing phase is likelier than usual.", "The gap of a halide in r²SCAN+rVV10 is typically 25 to 35% too narrow, by our tests.", "With spin–orbit coupling a gap in r²SCAN+rVV10 is usually too narrow, so it needn't be nearer the real one than the gap without.", "r²SCAN+rVV10 can choose the wrong magnetic order, or give one to a crystal that really has none."], "values": {"mean_charges_e": {"Cm": 1.84, "H": -0.58, "Br": -0.63}, "mean_basin_volumes_Å3": {"Cm": 18.4, "H": 7.2, "Br": 33.5}}, "structure": {"cell": {"a": 3.907, "c": 14.011}, "sites": [["Cm", "2b", 0, 0, 0.25], ["H", "2c", "1/3", "2/3", 0.25], ["Br", "4f", "1/3", "2/3", 0.6116]], "relaxed_in": "r²SCAN+rVV10", "starting_structure": "a calculated one, made by putting other elements into a structure from the Materials Project or the Crystallography Open Database, with its cell estimated from like compounds, by learned potentials and a fit to DFT's volumes"}, "ground_state": {"method": "r²SCAN+rVV10", "program": "our DFT code", "energy_above_hull_meV_per_atom": 0, "magnetic_order": "antiferromagnetic"}, "run_times": {"this_property": ["Our DFT code, r²SCAN+rVV10 single point with Bader charges (16 atoms, 150 k-points, spin-polarised): 35 s on 16 vCPUs (Intel Xeon)."]}}